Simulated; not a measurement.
{"formula": "TiW4", "space_group": "C2/m", "property": "Bader charges", "method": {"name": "r²SCAN, with Bader's analysis of the density", "program": "our DFT code", "known_error": "In our tests on over 100 crystals, our DFT code's and VASP's mean charges of an element differed by 0.01 e in the median, and by about 0.3 e at most, in perchlorates, where our DFT code's match a calculation with all the electrons."}, "notes": ["Sites are numbered by element in the order of the structure's list, and are given only where an element's atoms differ by 0.05 e or more.", "A Bader charge is not an oxidation state: in a salt it's usually smaller, and in an alloy it also counts how the atoms share the space.", "Our own script averages the atoms' charges, and gives any maximum of the density on a bond between two like atoms of a non-metal or metalloid to those atoms.", "Electrons between the atoms, as in an electride, count as an atom's unless the density has a maximum there.", "The values leave out spin–orbit coupling."], "caution": "The crystal's structure or ground state is in some doubt; see the notes after the results.", "values": {"mean_charges_e": {"Ti": 1.21, "W": -0.3}, "charges_of_unlike_sites_e": {"W1": -0.2, "W2": -0.41}, "mean_basin_volumes_Å3": {"Ti": 9.8, "W": 17.4}}, "structure": {"cell": {"a": 12.998, "b": 4.473, "c": 2.756, "beta": 98.16}, "sites": [["Ti", "2a", 0, 0, 0], ["W", "4i", 0.1994, 0, 0.7912], ["W", "4i", 0.3992, 0, 0.591]], "relaxed_in": "r²SCAN", "starting_structure": "a calculated one from the Alexandria database"}, "ground_state": {"method": "r²SCAN", "program": "our DFT code", "energy_above_hull_meV_per_atom": 28, "magnetic_order": "antiferromagnetic", "kind_of_order_is_decided_in_this_method": false}, "notes_on_the_results": {"notes": ["The remaining notes are on the crystal's structure and ground state.", "The crystal lies 28 meV per atom above another structure of this formula, one from our own calculations in space group R-3m.", "The magnetic order is undecided, since the lowest states are too close to rank with confidence. DFT often gives a metal weak moments that the real one lacks, so this one's may not be real."]}, "run_times": {"this_property": ["Our DFT code, r²SCAN single point with Bader charges (10 atoms, 624 k-points, spin-polarised): 65 s on 16 vCPUs (AMD EPYC)."]}}